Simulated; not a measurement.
{"material": "amorphous In₀.₇Ca₀.₃O₁.₃₅ on 4H-SiC", "family": "amorphous insulators on GaN and silicon carbide", "design": {"channel": "4H-SiC", "host": "In", "guest": "Ca", "share": 0.3, "nitrogen": 0}, "what": "one cell of amorphous In₀.₇Ca₀.₃O₁.₃₅", "formula": "Ca15In34O66", "method": "Quenched from the melt with the learned potential PET-MAD, which also gave the vibrations, and relaxed with its cell in r²SCAN (our DFT code). The gap with vibrations is from one snapshot, so its difference from the gap at rest is noisy. A gap is at Γ. It passes over one filled level for every 20 anions, and up to as many empty ones that are spread over fewer than ten atoms. The optical permittivity is from r²SCAN in VASP.", "check_against_measurements": {"summary": "Barriers for holes were compared with 18 photoemission values from three groups, mostly of simple oxides on GaN. A change of insulator within one group's values was 0.63 eV off, against 1.03 eV for predicting no change, but among the metal oxides alone it was hardly better than predicting no change. Barriers for electrons failed the same check (1.6 eV off, no better than no change), and oxynitrides, the interface's own dipole and the other properties are unchecked.", "properties": {"barrier for holes": {"bar": "missed, with an error in a change of 0.63 eV, where 0.5 was allowed and predicting no change gives 1.03", "least_change_taken_as_resolved": "0.65 eV"}}, "failed": {"barrier for electrons": "an error in a change of 1.63 eV, against a bar of 0.50 and 1.60 for predicting no change"}}, "known_limit": "Against 12 measured cases on GaN and SiC, ten of this method's conduction edges were within about 0.8 eV, as often high as low. MgO's was about 3 eV too low, and that of an oxide of Al and Ti 1.5 eV too high. So a change in the barrier for electrons between insulators was no better than predicting none.", "caveats": ["By our own rule, a cell is partly crystallised if its cations' strongest Bragg peak is over half a perfect crystal's. Glassy ones have 0.15 to 0.4 of it, and some lie between.", "The hybrid's gaps of these glasses can miss those of real films by about 2 eV either way. Silica's is 9.9 eV against a measured 8.9 (Afanas'ev and Stesmans, 2000), and MgO's barriers on GaN are 2.3 eV for holes and 0.1 for electrons, against a measured 1.2 and 2.8 (Supardan and colleagues, 2019)."], "quench_ps": 13.8, "partly_crystallised": false, "density_g_cm3": 5.517, "optical_permittivity_zz": 4.01, "gap_ev": {"r2scan": 1.72, "hse06": 2.653, "dielectric_dependent_pbe0": 3.37, "dielectric_dependent_pbe0_with_vibrations": 3.2}, "cations": {"Ca": {"anions_around": 5.8, "median_bond_angstrom": 2.369}, "In": {"anions_around": 5.206, "median_bond_angstrom": 2.144}}, "largest_force_left_ev_angstrom": 0.02, "structure_from_learned_potential": {"lattice_angstrom": [[11.975, 0.0, 0.0], [0.0, 11.975, 0.0], [0.0, 0.0, 11.975]], "sites_fractional": [["O", 0.2569, 0.2906, 0.7954], ["In", 0.8955, 0.7267, 0.6639], ["In", 0.1491, 0.3985, 0.7158], ["O", 0.807, 0.5729, 0.6299], ["In", 0.0447, 0.7873, 0.9489], ["O", 0.6087, 0.9417, 0.3315], ["In", 0.7574, 0.765, 0.8917], ["In", 0.0593, 0.2048, 0.1333], ["O", 0.5934, 0.7056, 0.5389], ["O", 0.7333, 0.9169, 0.9781], ["O", 0.6226, 0.6504, 0.8238], ["O", 0.6231, 0.1016, 0.0721], ["O", 0.2271, 0.5981, 0.2394], ["O", 0.3926, 0.0056, 0.9388], ["O", 0.8322, 0.0032, 0.549], ["In", 0.464, 0.8864, 0.2606], ["In", 0.5536, 0.9612, 0.9801], ["O", 0.1734, 0.7304, 0.8188], ["O", 0.1108, 0.4465, 0.8821], ["In", 0.5304, 0.6959, 0.9893], ["In", 0.2614, 0.7209, 0.1074], ["Ca", 0.5542, 0.1026, 0.4225], ["In", 0.973, 0.8979, 0.4618], ["In", 0.2378, 0.7468, 0.3567], ["In", 0.1047, 0.5047, 0.1675], ["O", 0.3872, 0.0434, 0.2111], ["Ca", 0.9435, 0.5259, 0.9455], ["Ca", 0.4464, 0.5883, 0.517], ["In", 0.2383, 0.5805, 0.8901], ["O", 0.0568, 0.8075, 0.6199], ["O", 0.7696, 0.3208, 0.6484], ["O", 0.3668, 0.1162, 0.4697], ["O", 0.7063, 0.6868, 0.041], ["O", 0.1691, 0.8642, 0.0691], ["O", 0.1669, 0.3509, 0.128], ["Ca", 0.7214, 0.6081, 0.4515], ["O", 0.9395, 0.7979, 0.1018], ["O", 0.2335, 0.6388, 0.4914], ["O", 0.5174, 0.5561, 0.0972], ["In", 0.3615, 0.2846, 0.4998], ["O", 0.0338, 0.495, 0.3403], ["Ca", 0.0123, 0.1209, 0.8807], ["O", 0.3301, 0.4392, 0.4226], ["O", 0.542, 0.8404, 0.1066], ["Ca", 0.3616, 0.1371, 0.8052], ["O", 0.5325, 0.8349, 0.8605], ["O", 0.9441, 0.2674, 0.4996], ["O", 0.3957, 0.2378, 0.9964], ["In", 0.6284, 0.3634, 0.3265], ["In", 0.5611, 0.7694, 0.6964], ["Ca", 0.3829, 0.9402, 0.5746], ["Ca", 0.6962, 0.8592, 0.4709], ["O", 0.1875, 0.3116, 0.55], ["O", 0.374, 0.7409, 0.2383], ["O", 0.3362, 0.8826, 0.4036], ["In", 0.8835, 0.4122, 0.2697], ["O", 0.8718, 0.2247, 0.9468], ["In", 0.0799, 0.1759, 0.5486], ["In", 0.593, 0.3031, 0.6236], ["O", 0.0326, 0.9375, 0.8629], ["O", 0.4287, 0.2657, 0.6658], ["In", 0.8017, 0.1757, 0.5188], ["In", 0.2403, 0.3235, 0.968], ["O", 0.3557, 0.6996, 0.9641], ["O", 0.9354, 0.5242, 0.1411], ["In", 0.2117, 0.6966, 0.6527], ["Ca", 0.2448, 0.0358, 0.3561], ["O", 0.8116, 0.449, 0.8486], ["O", 0.2723, 0.9866, 0.7204], ["O", 0.1284, 0.0645, 0.2124], ["O", 0.6475, 0.1391, 0.5872], ["O", 0.9165, 0.6981, 0.8487], ["In", 0.4126, 0.4122, 0.7636], ["O", 0.5688, 0.93, 0.6136], ["Ca", 0.2585, 0.0315, 0.0639], ["O", 0.7552, 0.6948, 0.2827], ["In", 0.7798, 0.0834, 0.9889], ["O", 0.888, 0.951, 0.3084], ["O", 0.0788, 0.8159, 0.3262], ["In", 0.1607, 0.4762, 0.4567], ["O", 0.5664, 0.5336, 0.3454], ["O", 0.0419, 0.1234, 0.704], ["O", 0.3639, 0.458, 0.9264], ["In", 0.6857, 0.5117, 0.7488], ["O", 0.5372, 0.2966, 0.456], ["In", 0.0258, 0.9253, 0.1821], ["O", 0.7908, 0.4336, 0.418], ["O", 0.5381, 0.4783, 0.6462], ["Ca", 0.4041, 0.5005, 0.2487], ["O", 0.2767, 0.528, 0.711], ["In", 0.7617, 0.2848, 0.8288], ["O", 0.8663, 0.7596, 0.4897], ["O", 0.9145, 0.0641, 0.1064], ["O", 0.9435, 0.2528, 0.2476], ["O", 0.103, 0.0151, 0.4934], ["O", 0.5935, 0.3575, 0.8259], ["In", 0.6651, 0.5829, 0.1863], ["Ca", 0.3372, 0.8493, 0.8409], ["In", 0.4747, 0.171, 0.1353], ["Ca", 0.5272, 0.3887, 0.0115], ["O", 0.1493, 0.1691, 0.9896], ["Ca", 0.9407, 0.685, 0.2636], ["O", 0.7573, 0.8292, 0.7236], ["O", 0.1267, 0.6275, 0.0265], ["In", 0.71, 0.0012, 0.6887], ["O", 0.7139, 0.1091, 0.8226], ["O", 0.0492, 0.4887, 0.6034], ["In", 0.1036, 0.9576, 0.7036], ["In", 0.8408, 0.1111, 0.2603], ["Ca", 0.7364, 0.8442, 0.162], ["O", 0.4993, 0.3255, 0.2047], ["O", 0.3775, 0.7615, 0.6633], ["In", 0.8892, 0.4278, 0.5654], ["O", 0.7224, 0.1894, 0.355], ["O", 0.7252, 0.4171, 0.1895]]}, "structure_after_r2scan": {"lattice_angstrom": [[11.579, 0.025, 0.094], [0.025, 12.084, 0.053], [0.094, 0.053, 11.963]], "sites_fractional": [["O", 0.2288, 0.2719, 0.811], ["In", 0.8939, 0.7194, 0.6561], ["In", 0.1466, 0.3999, 0.7266], ["O", 0.8103, 0.5668, 0.631], ["In", 0.0291, 0.792, 0.941], ["O", 0.616, 0.9443, 0.3282], ["In", 0.7449, 0.76, 0.882], ["In", 0.0595, 0.1964, 0.1359], ["O", 0.5829, 0.7034, 0.5394], ["O", 0.754, 0.907, 0.9764], ["O", 0.6124, 0.6395, 0.8198], ["O", 0.6521, 0.0965, 0.0936], ["O", 0.2504, 0.621, 0.2406], ["O", 0.4136, 0.0152, 0.9523], ["O", 0.8287, 0.9902, 0.5349], ["In", 0.4667, 0.8955, 0.259], ["In", 0.5821, 0.9688, 0.9783], ["O", 0.1639, 0.7304, 0.8234], ["O", 0.1072, 0.4545, 0.8893], ["In", 0.5279, 0.697, 0.9931], ["In", 0.2468, 0.7402, 0.1012], ["Ca", 0.5424, 0.0991, 0.4187], ["In", 0.9623, 0.8991, 0.446], ["In", 0.2382, 0.7558, 0.3615], ["In", 0.1168, 0.5146, 0.1769], ["O", 0.4057, 0.0645, 0.2341], ["Ca", 0.9323, 0.5305, 0.9605], ["Ca", 0.4462, 0.5749, 0.5084], ["In", 0.2353, 0.5836, 0.8954], ["O", 0.0561, 0.8, 0.6193], ["O", 0.7731, 0.3373, 0.6706], ["O", 0.3495, 0.1142, 0.4837], ["O", 0.7075, 0.6799, 0.0389], ["O", 0.161, 0.879, 0.0268], ["O", 0.1769, 0.3591, 0.1397], ["Ca", 0.7173, 0.6021, 0.457], ["O", 0.9419, 0.7929, 0.1063], ["O", 0.2374, 0.6416, 0.4953], ["O", 0.5077, 0.5594, 0.1034], ["In", 0.3556, 0.282, 0.5092], ["O", 0.039, 0.4969, 0.3451], ["Ca", 0.09, 0.1406, 0.8512], ["O", 0.3262, 0.4332, 0.424], ["O", 0.5426, 0.8414, 0.1079], ["Ca", 0.3816, 0.1517, 0.8242], ["O", 0.5484, 0.836, 0.8654], ["O", 0.9443, 0.2609, 0.4851], ["O", 0.4202, 0.2495, 0.992], ["In", 0.626, 0.3593, 0.3278], ["In", 0.5533, 0.7695, 0.6965], ["Ca", 0.3671, 0.9498, 0.5909], ["Ca", 0.6868, 0.851, 0.4677], ["O", 0.1805, 0.3118, 0.5631], ["O", 0.2972, 0.8556, 0.2138], ["O", 0.3583, 0.869, 0.4205], ["In", 0.8859, 0.4064, 0.2671], ["O", 0.9137, 0.2035, 0.9061], ["In", 0.0834, 0.1706, 0.5453], ["In", 0.5993, 0.2988, 0.6258], ["O", 0.9932, 0.9445, 0.8527], ["O", 0.423, 0.2726, 0.674], ["In", 0.8088, 0.154, 0.4793], ["In", 0.2517, 0.3269, 0.9805], ["O", 0.3523, 0.7047, 0.9652], ["O", 0.9392, 0.5281, 0.152], ["In", 0.2115, 0.6981, 0.6581], ["Ca", 0.2487, 0.0212, 0.3578], ["O", 0.7863, 0.4371, 0.8931], ["O", 0.2452, 0.004, 0.7461], ["O", 0.1289, 0.0599, 0.2223], ["O", 0.6627, 0.1429, 0.5815], ["O", 0.9101, 0.6926, 0.8449], ["In", 0.4258, 0.4231, 0.7643], ["O", 0.5604, 0.9348, 0.613], ["Ca", 0.2738, 0.0195, 0.0884], ["O", 0.7461, 0.6944, 0.2877], ["In", 0.8578, 0.0393, 0.928], ["O", 0.8745, 0.9606, 0.2927], ["O", 0.0732, 0.8175, 0.3256], ["In", 0.1598, 0.4802, 0.469], ["O", 0.5581, 0.5294, 0.3481], ["O", 0.0084, 0.1139, 0.6876], ["O", 0.3667, 0.4609, 0.9248], ["In", 0.6957, 0.5003, 0.7556], ["O", 0.5331, 0.291, 0.4606], ["In", 0.0213, 0.929, 0.1771], ["O", 0.7881, 0.4281, 0.4166], ["O", 0.549, 0.4752, 0.6405], ["Ca", 0.3966, 0.479, 0.2463], ["O", 0.2783, 0.5281, 0.7122], ["In", 0.7689, 0.2718, 0.8391], ["O", 0.8656, 0.7517, 0.4804], ["O", 0.9284, 0.0603, 0.0889], ["O", 0.9194, 0.2459, 0.2239], ["O", 0.1028, 0.0055, 0.4967], ["O", 0.5902, 0.3423, 0.8222], ["In", 0.6614, 0.5828, 0.1896], ["Ca", 0.3248, 0.8636, 0.858], ["In", 0.4923, 0.1733, 0.1304], ["Ca", 0.5518, 0.3985, 0.0123], ["O", 0.1777, 0.1665, 0.0124], ["Ca", 0.9379, 0.6826, 0.2751], ["O", 0.7541, 0.8267, 0.7128], ["O", 0.1253, 0.6287, 0.0365], ["In", 0.7096, 0.0012, 0.681], ["O", 0.7098, 0.0924, 0.829], ["O", 0.0449, 0.4886, 0.6108], ["In", 0.0799, 0.9547, 0.692], ["In", 0.7976, 0.1071, 0.2074], ["Ca", 0.7425, 0.8393, 0.1619], ["O", 0.5008, 0.3254, 0.2027], ["O", 0.3666, 0.7814, 0.6855], ["In", 0.8895, 0.4166, 0.5612], ["O", 0.7085, 0.1861, 0.3374], ["O", 0.7223, 0.4191, 0.1872]]}, "run_times": ["r²SCAN and HSE06 on the channel's crystal in our DFT code (8 atoms): 8 s on 16 vCPUs (Intel Xeon).", "melt, quench and vibrations of the glass with PET-MAD, 6 runs (115 atoms): 1,705 to 2,673 s each on 4 vCPUs (AMD EPYC).", "r²SCAN relaxation of the glass in our DFT code, 6 runs (115 atoms): 156 to 568 s each on 16 vCPUs (Intel Xeon).", "levels of the glass in our DFT code, once with HSE06 and twice with dielectric-dependent PBE0, 6 runs (115 atoms): 497 to 1,709 s each on 16 vCPUs (Intel Xeon).", "melt and quench of the insulator on the channel with PET-MAD, 10 runs (288 atoms): 1,103 to 1,946 s each on 16 vCPUs (AMD EPYC).", "r²SCAN relaxation of the stack in our DFT code, 10 runs (384 atoms): 198 to 537 s each on 16 vCPUs (AMD EPYC, Intel Xeon)."]}